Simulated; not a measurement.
{"step": "CN* → C* + N*", "covered_by": "CN*, 4 in the cell, or 3.9 a nm²", "face": "Ru(0001)", "about": "Part of a network of reactions for the thermal atomic layer deposition of Ru on itself. The slab was cut from the crystal at rev-vdW-DF2's lattice (a = 2.711, c = 4.276 Å), and is 6.4 Å thick, with its lowest 50% of atoms held. In rev-vdW-DF2's tests of this slab with Cl, CO and an adatom, a finer k-mesh than the energies' moved an energy of adsorption by up to 0.01 eV (0.5%), a wider cell (where the site was the same) by 0.01 eV (0.6%), and more held layers by 0.07 eV (3.3%), where the percentages are of those energies' mean size.", "method": "Plane-wave PAW DFT in our DFT code. rev-vdW-DF2 made the structures and vibrations, from starts that learned potentials proposed, and r²SCAN+rVV10, optB88-vdW and RPBE are single points on those structures. optB88-vdW is close kin to rev-vdW-DF2, so their agreement shows little. RPBE has no dispersion, so it binds large fragments too weakly, to the slab and to each other. A star marks what is adsorbed. Energies are electronic, with no zero-point energy unless they say so. PET-MAD ran with D3 dispersion. The slab is Ru64, with its lowest 32 atoms held, in a cell of 1.02 nm² by 22.5 Å, with a dipole correction. Its k-mesh is 2×2 shifted for structures and 3×3 shifted for energies, which are extrapolated from a Gaussian smearing of 0.2 eV. Each energy had a search for lower electronic states. rev-vdW-DF2's also tested for a magnet, and the other methods have spin only where it found one. In a bond or a structure the slab's atoms are marked (s) and the layer's (l), and z is from the slab's highest atom under the layer alone. Atoms count as bonded within 1.22 times the sum of their covalent radii plus 0.1 Å, and hollows of different stacking aren't told apart. Wavenumbers are with the slab held still, so by the reduced mass the stretch of a bond to one of its atoms is too low, by up to about half where that atom is much the lighter. The layer is held still too, so the stretch of a heavy atom's bond to one of its light atoms can be several times too low. The layer's copies are spectators, and whatever the equation names is added to them. Every structure has that same count, which stay whole on the slab but are arranged anew, and its energy is taken against the layer alone, as its own search arranged it, which needn't be the lowest way. What is added can squeeze the spectators into the rest of a small cell, which can cost more than on a wide face at this coverage. Only a metal atom that is added, bare or in a complex, may bond to spectators, and not if one of its ligands is their like. Any other bond to one counts as another species, and so as another step. Whether such a layer would form, or last at a process's temperature, isn't tested here. Each reactant and product is at its lowest found, in a cell of its own with the whole layer.", "the_layer_alone_in_rev-vdW-DF2": {"copies_by_their_bonds": {"C to 3 Ru; N to 2 Ru": 4}}, "search": "The learned potential PET-MAD began 18 scans and 40 guesses with the bonds half made, tried tops in 64 further arrangements of the spectators, and refined the lowest. DFT tried 3 of its lowest paths, and a lower one may exist. Moves between sites, of the spectators too, are taken to be faster than the step.", "known_errors": ["Against 15 barriers of small molecules on Ru, Rh, Ir and NiAl, derived from measurements (three are those of functionals that match molecular beams, one of them RPBE), the mean absolute error was 0.41 eV (46% of the mean size) in rev-vdW-DF2, 0.50 (55%) in r²SCAN+rVV10, 0.35 (39%) in optB88-vdW and 0.16 (18%) in RPBE. On average rev-vdW-DF2 put the 7 from the gas 0.56 eV (77%) too low, the 5 splittings on the surface 0.29 eV (31%) too low and the 3 recombinations 0.28 eV (22%) too high. In rev-vdW-DF2, 29 differences between them of over 0.2 eV (0.87 on average) were 58% off, and 86% had the right sign. So rev-vdW-DF2 missed our pass mark (0.2 eV and 25%, with differences under 50% off and 85% right in sign). RPBE met it. Trends between faces are barely tested. No measured case had a halogen, a precursor or a large ligand, or was on Mo or a silicide.", "That check is of clean faces. Among spectators only two values were checked, water's binding among O on Ru and CO's barrier to burning among O on Rh (with 0.44 of a layer, against the measured 0.5), and the mean absolute error was 0.18 eV (20% of the mean size) in rev-vdW-DF2, 0.33 (37%) in r²SCAN+rVV10, 0.18 (21%) in optB88-vdW and 0.27 (30%) in RPBE. These are too few for a pass.", "A lower arrangement may exist. A fragment that is no step's reactant has seldom had such a start.", "Of 161 random states and tops on covered faces, a search twice as long from another seed found one lower by over 0.1 eV for 29 (18%), by 1.12 eV at most, and only a higher one for 25. It found one for 1 of the 2 that had none.", "In 14 random cases with no spin in the narrower cells, VASP's r²SCAN+rVV10 gave the saddles' heights over their two ends within 0.008 eV of this program's on average (1.0% of their mean size), and 0.04 eV at worst."], "outcome": "The top is a saddle that was converged on DFT's forces, with a negative curvature along its mode. DFT relaxations from its two sides gave the structures before and after it. Those could stop at 0.05 eV/Å, so either may be a shelf and no true minimum.", "top_above_the_reactants_eV": {"covered": {"rev-vdW-DF2": 1.5, "r²SCAN+rVV10": 1.55, "optB88-vdW": 1.62, "RPBE": 1.66, "range": "0.16 eV, 10% of their mean size (0.12 eV without RPBE)"}, "clean": {"rev-vdW-DF2": 1.36, "r²SCAN+rVV10": 1.47, "optB88-vdW": 1.42, "RPBE": 1.45}}, "top_above_the_products_eV": {"covered": {"rev-vdW-DF2": 2.03, "r²SCAN+rVV10": 2.2, "optB88-vdW": 2.04, "RPBE": 1.96, "range": "0.24 eV, 12% of their mean size (0.17 eV without RPBE)"}, "clean": {"rev-vdW-DF2": 2.32, "r²SCAN+rVV10": 2.52, "optB88-vdW": 2.32, "RPBE": 2.24}}, "reaction_energy_eV": {"covered": {"rev-vdW-DF2": -0.54, "r²SCAN+rVV10": -0.65, "optB88-vdW": -0.43, "RPBE": -0.31, "range": "0.34 eV, 70% of their mean size (0.22 eV without RPBE)", "signs": "agree"}, "clean": {"rev-vdW-DF2": -0.95, "r²SCAN+rVV10": -1.06, "optB88-vdW": -0.9, "RPBE": -0.79}}, "rise_of_the_top_from_the_clean_face_eV": {"rev-vdW-DF2": 0.65, "r²SCAN+rVV10": 0.68, "optB88-vdW": 0.63, "RPBE": 0.74, "range": "0.11 eV, 16% of their mean size (0.05 eV without RPBE)", "signs": "agree"}, "rates": {"about": "By transition-state theory, at kT/h over the highest in free energy of the top and the two sides, with no tunnelling, diffusion or count of equivalent paths. Where two fragments meet, a constant is per site, and is to be multiplied by both coverages. The adsorbate's atoms vibrate harmonically on a rigid slab, with imaginary modes and those under 50 cm⁻¹ raised to that, which understates the entropy of what is loosely bound. They leave out the layer's own vibrations and the entropy of its arrangements.", "°C": [200, 300, 400], "forward": {"rev-vdW-DF2_zero_point_change_to_the_top_eV": -0.07, "rev-vdW-DF2_prefactor_over_the_top_at_300_°C_per_s": "1.7e+12", "log10_rate_constant_per_s": {"rev-vdW-DF2": [-3.0, -0.3, 1.6], "r²SCAN+rVV10": [-3.6, -0.8, 1.1], "optB88-vdW": [-4.3, -1.4, 0.6], "RPBE": [-4.7, -1.7, 0.3], "range": [1.7, 1.4, 1.3], "range_without_RPBE": [1.3, 1.1, 1.0]}}, "backward": {"rev-vdW-DF2_zero_point_change_to_the_top_eV": -0.07, "rev-vdW-DF2_prefactor_over_the_top_at_300_°C_per_s": "1.8e+13", "log10_rate_constant_per_s": {"rev-vdW-DF2": [-7.8, -4.0, -1.4], "r²SCAN+rVV10": [-9.6, -5.5, -2.7], "optB88-vdW": [-7.9, -4.1, -1.5], "RPBE": [-7.0, -3.4, -0.9], "range": [2.6, 2.1, 1.8], "range_without_RPBE": [1.8, 1.5, 1.3]}}}, "in_rev-vdW-DF2": {"apart": {"CN*": "C to 2 Ru; N to 1 Ru", "C*": "C to 3 Ru", "N*": "N to 3 Ru"}, "along_the_path": {"before": {"eV_against_the_top_on_the_structures_mesh": -1.47, "parting_C1–N2_Å": 1.22, "bonded": "C to 3 Ru; N to 1 Ru"}, "top": {"eV_against_the_top_on_the_structures_mesh": 0.0, "parting_C1–N2_Å": 1.83, "bonded": "C to 3 Ru; N to 3 Ru"}, "after": {"eV_against_the_top_on_the_structures_mesh": -1.61, "parting_C1–N2_Å": 2.87, "bonded": "C to 3 Ru; N to 3 Ru"}}, "at_the_top": {"bonds_to_the_slab_Å": {"C1–Ru(s)": [1.87, 2.02, 2.08], "N2–Ru(s)": [1.93, 1.99, 2.05]}, "own_bonds_Å": {"C1–N2": 1.83}, "bader_charge_e": -1.11, "bader_charges_e": {"C1": -0.36, "N2": -0.74}, "work_function_eV": {"the_layer_alone": 6.03, "with_it": 6.2}, "wavenumbers_cm-1": "446i 286 356 414 499 539", "to_the_nearest_spectators_Å": ["N2–C(l) 3.04", "C1–C(l) 3.96", "C1–C(l) 4.03"], "structure_Å": "C1 0.00 0.00 1.21; N2 0.00 1.83 1.19; Ru(s) -1.37 0.94 0.06; Ru(s) 0.08 -1.44 0.02; Ru(s) 1.53 0.93 0.15; Ru(s) 0.07 3.37 0.03; C(l) 3.02 2.11 1.50; C(l) -2.43 -3.11 1.42; C(l) 2.59 -3.08 1.43"}}, "run_times": ["a search for a fragment's layers with the learned potential PET-MAD (92 atoms): 2,597 s on 16 vCPUs (AMD EPYC).", "anneals by molecular dynamics, and relaxations with a learned potential, and not DFT (72 atoms): 76 s on one shared H100.", "relaxations with a learned potential, and not DFT (72 atoms): 1 s on one shared H100.", "rev-vdW-DF2 relaxation of a slab in our DFT code, 5 runs (72 atoms): 41 to 61 s each on 16 vCPUs (AMD EPYC).", "rev-vdW-DF2 single point on a slab in our DFT code, with a search for lower electronic states, 3 runs (72 to 74 atoms): 35 to 328 s each on 16 vCPUs (AMD EPYC, Intel Xeon).", "a search for a fragment's poses with the learned potential PET-MAD (66 atoms): 95 s on 16 vCPUs (AMD EPYC).", "a search for a step's saddles with the learned potential PET-MAD, 2 runs (66 to 74 atoms): 438 to 1,490 s each on 16 vCPUs (AMD EPYC, Intel Xeon).", "a search for a fragment's poses among spectators with the learned potential PET-MAD (74 atoms): 210 s on 16 vCPUs (Intel Xeon).", "rev-vdW-DF2 search for a saddle and its ends in our DFT code, with the learned potential PET-MAD choosing the steps (74 atoms): 1,119 s on 16 vCPUs (Intel Xeon).", "r²SCAN+rVV10 single point on a slab in our DFT code, with a search for lower electronic states, 2 runs (72 to 74 atoms): 113 to 198 s each on 16 vCPUs (AMD EPYC, Intel Xeon).", "optB88-vdW single point on a slab in our DFT code, with a search for lower electronic states, 2 runs (72 to 74 atoms): 60 to 65 s each on 16 vCPUs (AMD EPYC, Intel Xeon).", "RPBE single point on a slab in our DFT code, with a search for lower electronic states, 2 runs (72 to 74 atoms): 32 to 34 s each on 16 vCPUs (AMD EPYC).", "rev-vdW-DF2 force constants of an adsorbate by finite differences in our DFT code (74 atoms): 282 s on 16 vCPUs (AMD EPYC)."]}